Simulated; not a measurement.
{"formula": "UO2(O2)·4H2O", "space_group": "C2/c", "property": "phonon spectrum", "method": {"name": "harmonic phonons by finite displacements in r²SCAN+rVV10", "program": "The DFT code for the forces and phonopy 4.13 for the interpolation, with our own scripts for the force constants and sums", "known_error": "In our tests of r²SCAN on insulators without moments, the highest optical frequency at Γ, without any longitudinal shift, was typically 1.3% from the measured one (91 crystals) and the entropy at 298 K 1.2% (62), with nine in ten within about 6 and 4%, but one soft polar mode was 30% too low."}, "notes": ["The force constants are from frozen waves at 6 distinct wavevectors, on a superlattice that is at least 13 Å across.", "The LO–TO splitting is from Born charges and ε∞ found by perturbation theory with r²SCAN.", "The optical frequencies at Γ are without the shift of the longitudinal modes.", "The sums over the modes are given whether or not the crystal survives to each temperature, and leave out anharmonicity and thermal expansion.", "An instability between the calculated wavevectors could be missed, as could a weak one to a uniform strain.", "The Debye temperature is that of a Debye spectrum with the same mean frequency, and can lie far from the usual one, which rests on the sound waves.", "The dispersion's lines are in the reciprocal axes of the conventional cell, and run from Γ up to the wave that doubles the primitive cell. A point with * is interpolated, which is least sure for the lowest branches, and can make a real mode imaginary. At ζ = 0 the longitudinal modes have their shift for that direction. Only the lowest and the highest modes are listed, and … stands for the rest.", "Wavevectors q are in the reciprocal axes of the conventional cell.", "The vibrations are calculated without spin–orbit coupling, which can shift them with such heavy atoms.", "The remaining notes are on the crystal's structure and ground state.", "Where empty 5f levels set the gap, that in r²SCAN+rVV10 can be far narrower than a hybrid functional's, and we haven't tested it against measurement.", "With spin–orbit coupling a gap in r²SCAN+rVV10 is usually too narrow, so it needn't be nearer the real one than the gap without."], "structure": {"cell": {"a": 13.683, "b": 6.575, "c": 8.521, "beta": 123.86}, "sites": [["U", "4a", 0, 0, 0], ["O", "8f", 0.0167, 0.2564, 0.086], ["O", "8f", 0.0634, 0.1187, 0.8063], ["O", "8f", 0.1589, 0.4884, 0.955], ["O", "8f", 0.2084, 0.0621, 0.674], ["H", "8f", 0.0971, 0.4161, 0.4305], ["H", "8f", 0.1187, 0.3597, 0.8945], ["H", "8f", 0.2594, -0.0452, 0.1261], ["H", "8f", 0.2408, 0.4566, 0.1871]], "relaxed_in": "r²SCAN+rVV10", "starting_structure": "a measured one from the Crystallography Open Database"}, "values": {"has_imaginary_modes": false, "highest_frequency_cm-1": 3555, "optical_frequencies_at_gamma_cm-1": [60, 70, 77, 79, 107, 116, 121, 124, 124, 143, 144, 165, 170, 177, 183, 184, 195, 197, 202, 208, 212, 214, 216, 240, 251, 255, 265, 271, 275, 288, 295, 301, 303, 329, 330, 347, 360, 371, 405, 414, 418, 436, 440, 442, 446, 547, 555, 566, 567, 588, 588, 595, 598, 672, 675, 738, 753, 811, 812, 817, 824, 839, 840, 844, 851, 859, 886, 908, 911, 926, 938, 942, 943, 946, 985, 1619, 1641, 1652, 1661, 1665, 1673, 1694, 1699, 3131, 3132, 3156, 3166, 3196, 3196, 3200, 3205, 3365, 3382, 3383, 3389, 3509, 3514, 3514, 3519], "highest_longitudinal_frequency_at_gamma_cm-1": 3555, "frequencies_at_zone_boundary_cm-1": {"q = (1/2, 1/2, 0)": [27, 38, 57, 67, 69, 72, 83, 104, 120, 121, 129, 133, 138, 144, 153, 159, 169, 180, 192, 194, 200, 205, 207, 210, 215, 219, 242, 245, 262, 266, 273, 282, 292, 294, 300, 302, 326, 336, 347, 364, 381, 405, 415, 419, 433, 434, 438, 443, 545, 548, 573, 573, 582, 587, 598, 605, 670, 675, 723, 756, 789, 817, 828, 830, 839, 848, 872, 883, 884, 901, 910, 920, 926, 930, 945, 946, 958, 962, 1628, 1638, 1653, 1655, 1662, 1675, 1694, 1701, 3131, 3132, 3158, 3165, 3197, 3203, 3204, 3217, 3366, 3378, 3387, 3427, 3510, 3512, 3518, 3549], "q = (1, 0, 0)": [31, 46, 60, 63, 70, 78, 88, 113, 123, 124, 125, 134, 146, 146, 163, 165, 171, 183, 185, 193, 199, 200, 204, 207, 211, 213, 219, 242, 246, 259, 272, 285, 298, 298, 302, 307, 332, 336, 347, 367, 387, 405, 414, 425, 431, 433, 443, 444, 545, 554, 554, 571, 577, 583, 609, 611, 666, 676, 750, 752, 806, 812, 826, 828, 834, 838, 854, 855, 857, 882, 907, 912, 938, 938, 940, 944, 946, 978, 1636, 1639, 1653, 1656, 1657, 1676, 1688, 1711, 3131, 3132, 3151, 3172, 3194, 3203, 3214, 3303, 3367, 3378, 3382, 3391, 3514, 3515, 3516, 3520], "q = (0, 0, 1/2)": [37, 37, 43, 43, 87, 87, 94, 94, 127, 127, 132, 132, 153, 153, 169, 169, 174, 174, 189, 189, 192, 192, 202, 202, 212, 212, 245, 245, 269, 269, 272, 272, 279, 279, 327, 327, 328, 328, 359, 359, 409, 409, 415, 415, 437, 437, 444, 444, 552, 552, 562, 562, 581, 581, 608, 608, 713, 713, 722, 722, 804, 804, 823, 823, 840, 840, 851, 851, 879, 879, 917, 917, 926, 926, 942, 942, 969, 969, 1629, 1629, 1659, 1659, 1676, 1676, 1691, 1691, 3142, 3142, 3171, 3171, 3194, 3194, 3226, 3226, 3374, 3374, 3387, 3387, 3512, 3512, 3517, 3517], "q = (1, 0, 1/2)": [41, 41, 50, 50, 76, 76, 94, 94, 125, 125, 138, 138, 150, 150, 165, 165, 172, 172, 185, 185, 202, 202, 203, 203, 207, 207, 237, 237, 263, 263, 280, 280, 283, 283, 318, 318, 337, 337, 370, 370, 408, 408, 410, 410, 436, 436, 442, 442, 545, 545, 573, 573, 587, 587, 593, 593, 710, 710, 722, 722, 808, 808, 821, 821, 845, 845, 856, 856, 868, 868, 916, 916, 926, 926, 941, 941, 968, 968, 1633, 1633, 1656, 1656, 1676, 1676, 1692, 1692, 3142, 3142, 3158, 3158, 3198, 3198, 3234, 3234, 3374, 3374, 3386, 3386, 3513, 3513, 3522, 3522], "q = (1/2, 1/2, 1/2)": [44, 48, 53, 58, 77, 77, 87, 87, 126, 129, 130, 137, 147, 154, 162, 163, 170, 170, 192, 195, 196, 199, 200, 201, 207, 219, 242, 252, 263, 264, 275, 278, 280, 283, 316, 323, 329, 333, 364, 365, 403, 405, 411, 411, 434, 434, 436, 436, 544, 554, 565, 576, 584, 586, 596, 600, 699, 701, 716, 718, 797, 801, 832, 832, 842, 845, 873, 875, 888, 893, 911, 918, 936, 941, 942, 946, 952, 960, 1628, 1633, 1653, 1657, 1677, 1679, 1688, 1690, 3146, 3148, 3154, 3155, 3194, 3199, 3205, 3214, 3372, 3373, 3398, 3405, 3510, 3512, 3524, 3530]}, "dispersion_cm-1": {"(ζ, 0, 0)": {"ζ = 0": [0, 0, 0, 60, 70, 77, 79, 107, 116, 121, 124, 125, 143, 144, 167, 170, 177, "…", 3389, 3514, 3514, 3517, 3519], "ζ = 1/2*": [22, 37, 41, 63, 66, 80, 84, 112, 117, 121, 128, 135, 139, 145, 160, "…", 3391, 3514, 3514, 3516, 3520], "ζ = 1": [31, 46, 60, 63, 69, 78, 88, 113, 123, 124, 125, 134, 146, 146, 163, "…", 3391, 3514, 3515, 3516, 3520]}, "(0, ζ, 0)": {"ζ = 0": [0, 0, 0, 60, 70, 77, 79, 109, 116, 121, 124, 126, 143, 144, 165, 170, 180, "…", 3430, 3509, 3514, 3519, 3555], "ζ = 1/2*": [33, 43, 51, 64, 66, 70, 89, 107, 116, 118, 131, 135, 135, 146, 154, "…", 3428, 3510, 3512, 3519, 3549], "ζ = 1": [31, 46, 60, 63, 69, 78, 88, 113, 123, 124, 125, 134, 146, 146, 163, "…", 3391, 3514, 3515, 3516, 3520]}, "(0, 0, ζ)": {"ζ = 0": [0, 0, 0, 60, 70, 77, 79, 107, 116, 121, 124, 125, 143, 144, 168, 170, 177, "…", 3389, 3510, 3514, 3514, 3519], "ζ = 1/4*": [11, 25, 49, 54, 64, 84, 87, 103, 123, 124, 128, 131, 136, 160, 166, "…", 3389, 3511, 3513, 3515, 3519], "ζ = 1/2": [37, 37, 43, 43, 87, 87, 94, 94, 127, 127, 132, 132, 153, 153, 169, 169, 174, 174, 189, 189, 192, 192, 202, 202, 211, 211, 245, 245, 269, 269, "…", 3226, 3226, 3374, 3374, 3387, 3387, 3512, 3512, 3517, 3517]}}, "density_of_states": {"bin_width_cm-1": 200, "percent_of_modes": [21, 19, 14, 6, 17, 0, 0, 0, 8, 0, 0, 0, 0, 0, 0, 6, 6, 5]}, "mean_frequency_cm-1": 989, "mean_frequency_by_element_cm-1": {"U": 148, "O": 411, "H": 1673}, "debye_temperature_of_the_mean_frequency_K": 1898, "widest_gap_cm-1": 1419, "branch_groups": [{"branches": 48, "range_cm-1": [0, 448], "kinetic_energy_percent": {"O": 83, "U": 12}}, {"branches": 8, "range_cm-1": [542, 611], "kinetic_energy_percent": {"H": 95}}, {"branches": 4, "range_cm-1": [666, 759], "kinetic_energy_percent": {"H": 88, "O": 12}}, {"branches": 18, "range_cm-1": [789, 987], "kinetic_energy_percent": {"H": 65, "O": 34}}, {"branches": 2, "range_cm-1": [1619, 1641], "kinetic_energy_percent": {"H": 93}}, {"branches": 6, "range_cm-1": [1652, 1711], "kinetic_energy_percent": {"H": 94}}, {"branches": 8, "range_cm-1": [3130, 3303], "kinetic_energy_percent": {"H": 94}}, {"branches": 4, "range_cm-1": [3365, 3430], "kinetic_energy_percent": {"H": 94}}, {"branches": 4, "range_cm-1": [3509, 3555], "kinetic_energy_percent": {"H": 94}}], "zero_point_energy_meV_per_atom": 184.0, "vibrational_free_energy_meV_per_atom": {"50 K": 184, "100 K": 182, "200 K": 175, "298 K": 163, "600 K": 101, "1000 K": -24}, "vibrational_entropy_J_per_K_mol_atoms": {"50 K": 1.4, "100 K": 4.1, "200 K": 9.5, "298 K": 14.2, "600 K": 24.9, "1000 K": 34.6}, "isochoric_heat_capacity_J_per_K_mol_atoms": {"50 K": 2.4, "100 K": 5.7, "200 K": 10.1, "298 K": 13.0, "600 K": 17.6, "1000 K": 20.2}, "isochoric_specific_heat_at_298_K_J_per_g_K": 0.593, "mean_on_site_force_constant_N_per_m": {"U": 784, "O": 392, "H": 248}, "rms_displacement_along_one_axis_at_298_K_Å": {"U": 0.11, "O": 0.148, "H": 0.19}, "rms_displacement_along_one_axis_at_0_K_Å": {"U": 0.033, "O": 0.071, "H": 0.138}, "rms_displacement_by_axis_at_298_K_Å": {"U": {"a": 0.099, "b": 0.133, "c": 0.079}, "O": {"a": 0.126, "b": 0.179, "c": 0.124}, "H": {"a": 0.17, "b": 0.215, "c": 0.182}}}, "ground_state": {"method": "r²SCAN+rVV10", "program": "dft", "energy_above_hull_meV_per_atom": 18, "magnetic_order": "none"}, "notes_on_the_results": {"notes": ["The zone's boundary is listed only where a wave doubles the cell. The softest mode there has 66% of its kinetic energy on U and 32% on O."]}, "run_times": {"this_property": ["r²SCAN+rVV10 single point, 239 runs: from 9 s (34 atoms, 4×4×4 k-mesh) to 70 s (68 atoms, 32 k-points) on 16 vCPUs, summing to 1.7 h.", "r²SCAN DFPT permittivity and Born charges with their ground state (34 atoms, 48 k-points, 4×4×4 k-mesh for the field's response in a reduced basis): 3.1 min on 16 vCPUs (AMD EPYC).", "phonopy, phonon spectrum and thermal properties from given force constants (34 atoms): 20 s on 4 vCPUs (AMD EPYC).", "phonopy, phonon density of states from given force constants (34 atoms): 8 s on 4 vCPUs (AMD EPYC).", "phonopy, phonon dispersion from given force constants (34 atoms): 2 s on 4 vCPUs (AMD EPYC).", "Together these used 28 vCPU-hours."]}}